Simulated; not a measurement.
{"formula": "Ir2ZnIn2", "space_group": "C2/c", "property": "plasma frequency and Fermi velocity", "method": {"name": "r²SCAN", "program": "The DFT code and BoltzTraP2 26.3.1", "known_error": "In our tests on 28 metals, its plasma frequencies missed the measured ones by 13% in the median and were mostly too high, most of all in the magnets Fe and FeSn, at 1.7 and 2.6 times the measured."}, "notes": ["BoltzTraP2 interpolated the bands from 2646 irreducible k-points. The sums over the Fermi surface are at 300 K, without spin–orbit coupling. The plasma frequency is Drude's, unscreened. All electrons are taken to have one mean free path λ, which isn't calculated. Correlations that make electrons heavier are left out."], "caution": "The crystal's structure or ground state is in some doubt; see the notes after the results.", "structure": {"cell": {"a": 9.862, "b": 5.17, "c": 7.384, "beta": 107.43}, "sites": [["Ir", "8f", 0.1312, 0.1554, 0.0118], ["Zn", "4e", 0, 0.1555, 0.25], ["In", "8f", 0.1466, 0.346, 0.65]], "relaxed_in": "r²SCAN", "starting_structure": "a calculated one from the Alexandria database"}, "values": {"plasma_frequency_eV": 3.11, "rms_fermi_velocity_1e5_m_per_s": 4.26, "resistivity_times_mean_free_path_1e-16_ohm_m2": 23.0, "lowest_plasma_frequency_eV": 2.39, "highest_plasma_frequency_eV": 3.46, "resistivity_times_mean_free_path_along_best_axis_1e-16_ohm_m2": 18.6, "resistivity_times_mean_free_path_along_worst_axis_1e-16_ohm_m2": 33.9}, "ground_state": {"method": "r²SCAN", "program": "dft", "energy_above_hull_meV_per_atom": 104, "magnetic_order": "none"}, "notes_on_the_results": {"notes": ["The plasma frequency is 3.46 eV at 9° from the normal to the ab plane, 3.36 along b and 2.39 at 9° from a, with a root mean square of 3.11. On their own k-mesh, these sums have 0.37 states per eV and atom at the Fermi level.", "The resistivity times λ is 18.6 × 10⁻¹⁶ Ω m² at 10° from the normal to the ab plane, 21.2 along b and 33.9 at 10° from a, with a harmonic mean of 23.0.", "The remaining notes are on the crystal's structure and ground state.", "The crystal lies 104 meV per atom above another structure of this formula, one from Alexandria in space group Immm."]}, "run_times": {"this_property": ["r²SCAN single point with band energies, 8 runs (10 atoms, 240 k-points): from 14 s (bands at 113 k-points) to 47 s (bands at 1,323 k-points) on 16 vCPUs, summing to 3.5 min.", "BoltzTraP2, band interpolation and Boltzmann transport, 4 runs (10 atoms, 6 bands): from 4 s (113 irreducible k-points) to 29 s (2,646 irreducible k-points) on 4 vCPUs (AMD EPYC), summing to 44 s.", "Together these used 59 vCPU-minutes."]}}